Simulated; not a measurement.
{"title": "Pd dissolved in C49 TiSi₂", "series": ["Guests in C49 TiSi₂, between the sites", "Guests in C49 TiSi₂, on the Si site", "Guests in C49 TiSi₂, on the Ti site", "Pd in silicides, between the sites", "Pd in silicides, on a metal's site", "Pd in silicides, on a non-metal's site"], "method": "Plane-wave PAW DFT in our DFT code, in a neutral periodic cell of the ideal crystal, of fixed size, at 0 K, with no zero-point energy or spin–orbit coupling. The learned potential PET-OMat-S 1.0 proposed starting structures, and gives none of the values. r²SCAN relaxed them with quicker settings: a 2×2×2 k-mesh, a smearing of 0.2 eV, coarser grids, larger cores for a host's late metals, and plane waves that fade out around 390 eV. r²SCAN's energies are single points at those structures, on a 5×5×5 mesh (interpolated from a coarser one) with that cutoff at 390 eV and a search for lower electronic and magnetic states, and are extrapolated from a smearing of 0.1 eV to none. PBEsol, RPBE and optB86b-vdW gave single points on the coarse mesh, with spin only where r²SCAN has moments and with those structures stretched to each one's own lattice, and take r²SCAN's correction for the mesh.", "definitions": "A solution energy is that of putting one guest atom in the crystal, and is positive where that costs energy. The guest comes from face-centred cubic Pd. A removed host atom goes to a reservoir at either of two limits. Each is where the host meets that pure element (hexagonal close-packed Ti; diamond-cubic Si) or, if that comes first, where the other element's vacancies cost nothing. Each method has its own limits, which are named as in r²SCAN. These are outer bounds, which ignore antisites, the host's other compounds and any that the guest would form. A relaxation volume is by how much the defect would swell the crystal at a fixed shape (which the bulk modulus also assumes), from the cell's pressure. The strain energy is roughly what that swelling would take off the solution energy, and hasn't been taken off. A route's highest saddle includes the making of any vacancy, and so is its activation energy in equilibrium, along its easiest direction. Routes and sites that aren't listed aren't compared, and may be lower.", "known_errors": "These solution energies haven't been checked against measurements. Interstitials' barriers in compounds haven't been checked against measurements. In compounds, activation energies were on average 51% off the measured ones, and 9 of 10 were too high. That misses our mark for the values. In tests, a final mesh 1.6 times as dense moved 9 solution energies by 0.03 eV on average (0.9% of their size, and 0.06 eV at most). Cells of twice the size moved 15 solution energies by 0.05 eV on average (1.4% of their size, and 0.19 eV at most). VASP in our DFT code's place moved 9 solution energies by 0.01 eV on average (0.3% of their size, and 0.03 eV at most).", "doubts": ["Some of these results are doubtful; see the notes after them."], "host": {"name": "C49 TiSi₂", "structure": "ZrSi₂ type (C49)", "space_group": "Cmcm (63)", "r²SCAN lattice constants, Å": [3.527, 13.514, 3.565], "r²SCAN bulk modulus, GPa": 139, "supercell": "120 sites, at least 13.2 Å from their images", "formation energy, eV per atom": {"r²SCAN": -0.55, "PBEsol": -0.67, "RPBE": -0.52, "optB86b-vdW": -0.57}, "r²SCAN mean Bader charges, e": {"Ti": 1.25, "Si": -0.62}, "r²SCAN chemical potentials, in eV from the pure elements'": {"Ti-rich (where Si vacancies cost nothing)": {"Ti": -0.25, "Si": -0.71}, "Si-rich": {"Ti": -1.66, "Si": 0.0}}}, "sites": {"on the Ti site": {"solution energy, eV": {"against pure Ti": {"r²SCAN": 2.73, "PBEsol": 2.61, "RPBE": 2.37, "optB86b-vdW": 2.55}, "Ti-rich (where Si vacancies cost nothing)": {"r²SCAN": 2.49, "PBEsol": 2.61, "RPBE": 2.18, "optB86b-vdW": 2.55}, "Si-rich": {"r²SCAN": 1.08, "PBEsol": 0.59, "RPBE": 0.81, "optB86b-vdW": 0.85}}, "agreement": "r²SCAN, PBEsol, RPBE and optB86b-vdW put its value against pure Ti from 2.37 to 2.73 eV, a spread of 13% of r²SCAN's value.", "in r²SCAN": {"guest's nearest atoms' distances, Å": {"Si": [2.32, 2.4, 2.45, 2.49, 2.54, 2.76, 2.93, 3.01]}, "guest's Bader charge, e": -0.82, "guest's Bader volume, Å³": 17.0, "guest's moment, μB": 0.0, "relaxation volume, Å³": 6.1, "those distances in the perfect crystal, Å": {"Si": [2.58, 2.58, 2.58, 2.58, 2.66, 2.66, 2.66, 2.66, 2.81, 2.81], "Ti": [3.31, 3.31]}, "guest's distance from the site, Å": 0.62, "largest move of a host atom, Å": 0.25, "strain energy of the fixed cell, eV": 0.01, "atoms around the guest (x y z from it, Å)": "Si -0.06 -1.81 1.44; Si 1.74 1.00 1.31; Si -1.84 0.98 1.28; Si 1.75 -1.70 -0.49; Si -1.85 -1.67 -0.49; Si -0.06 -1.55 -2.28; Si 1.61 0.92 -2.26; Si -1.75 0.92 -2.27; Si 1.69 2.53 -0.53; Ti -0.06 0.34 3.10; Si -1.81 2.52 -0.53; Ti -0.06 3.16 1.28"}}, "on the Si site": {"solution energy, eV": {"against pure Si": {"r²SCAN": -0.66, "PBEsol": -0.54, "RPBE": -0.68, "optB86b-vdW": -0.62}, "Ti-rich (where Si vacancies cost nothing)": {"r²SCAN": -1.37, "PBEsol": -1.54, "RPBE": -1.37, "optB86b-vdW": -1.47}, "Si-rich": {"r²SCAN": -0.66, "PBEsol": -0.54, "RPBE": -0.68, "optB86b-vdW": -0.62}}, "agreement": "r²SCAN, PBEsol, RPBE and optB86b-vdW put its value against pure Si from -0.68 to -0.54 eV, a spread of 21% of r²SCAN's value.", "in r²SCAN": {"guest's nearest atoms' distances, Å": {"Si": [2.47, 2.47, 2.47, 2.47, 2.95, 2.95, 3.08, 3.08], "Ti": [2.75, 2.75, 2.78, 2.78]}, "guest's Bader charge, e": -0.92, "guest's Bader volume, Å³": 17.1, "guest's moment, μB": 0.0, "relaxation volume, Å³": 2.2, "those distances in the perfect crystal, Å": {"Si": [2.51, 2.51, 2.51, 2.51, 3.13, 3.13, 3.15, 3.15], "Ti": [2.66, 2.66, 2.66, 2.66]}, "guest's distance from the site, Å": 0.04, "largest move of a host atom, Å": 0.15, "strain energy of the fixed cell, eV": 0.0, "atoms around the guest (x y z from it, Å)": "Si -1.74 0.06 -1.76; Si 1.74 0.06 -1.76; Si 1.74 0.06 1.76; Si -1.74 0.06 1.76; Ti 0.00 -2.00 -1.89; Ti 0.00 -2.00 1.89; Ti 1.84 2.09 0.00; Ti -1.84 2.09 0.00; Si -1.70 -2.41 0.00; Si 1.70 -2.41 0.00; Si 0.00 2.52 -1.76; Si 0.00 2.52 1.76", "each Wyckoff site's energy over the lowest, with the quicker settings, eV": [["4c", 0.59], ["4c", 0.0]]}}, "added, as an interstitial": {"solution energy, eV": {"r²SCAN": 1.58, "PBEsol": 1.66, "RPBE": 1.48, "optB86b-vdW": 1.61}, "agreement": "r²SCAN, PBEsol, RPBE and optB86b-vdW put it from 1.48 to 1.66 eV, a spread of 11% of r²SCAN's value.", "in r²SCAN": {"form": "The guest lies off the sites, 1.85 Å from the nearest.", "guest's nearest atoms' distances, Å": {"Si": [2.22, 2.25, 2.25, 2.26, 2.26], "Ti": [2.8, 2.86, 2.86, 2.86, 2.86]}, "guest's Bader charge, e": -2.4, "guest's Bader volume, Å³": 19.6, "guest's moment, μB": 0.0, "relaxation volume, Å³": 25.1, "atoms around the guest (x y z from it, Å)": "Si 0.00 2.22 0.00; Si 2.11 -0.79 0.00; Si -2.11 -0.79 0.00; Si 0.00 -0.82 2.11; Si 0.00 -0.81 -2.11; Ti 0.00 -2.80 0.00; Ti 1.79 1.26 1.84; Ti 1.79 1.26 -1.84; Ti -1.79 1.26 1.84; Ti -1.79 1.26 -1.84", "strain energy of the fixed cell, eV": 0.16}}}, "compared": {"Ti-rich (where Si vacancies cost nothing)": {"lowest of these sites": {"r²SCAN": "Si site", "PBEsol": "Si site", "RPBE": "Si site", "optB86b-vdW": "Si site"}, "each route's highest saddle over the guest on its lowest site, eV": {"as an interstitial": {"r²SCAN": 5.49, "PBEsol": 5.75, "RPBE": 5.22, "optB86b-vdW": 5.53}, "by Ti vacancies": {"r²SCAN": 10.55, "PBEsol": 10.83, "RPBE": 9.59, "optB86b-vdW": 10.56}, "by Si vacancies": {"r²SCAN": 1.41, "PBEsol": 1.48, "RPBE": 1.26, "optB86b-vdW": 1.27}}, "lowest of these routes": {"r²SCAN": "by Si vacancies", "PBEsol": "by Si vacancies", "RPBE": "by Si vacancies", "optB86b-vdW": "by Si vacancies"}}, "Si-rich": {"lowest of these sites": {"r²SCAN": "Si site", "PBEsol": "Si site", "RPBE": "Si site", "optB86b-vdW": "Si site"}, "each route's highest saddle over the guest on its lowest site, eV": {"as an interstitial": {"r²SCAN": 4.79, "PBEsol": 4.74, "RPBE": 4.53, "optB86b-vdW": 4.68}, "by Ti vacancies": {"r²SCAN": 7.02, "PBEsol": 5.79, "RPBE": 6.15, "optB86b-vdW": 6.32}, "by Si vacancies": {"r²SCAN": 2.11, "PBEsol": 2.49, "RPBE": 1.95, "optB86b-vdW": 2.12}}, "lowest of these routes": {"r²SCAN": "by Si vacancies", "PBEsol": "by Si vacancies", "RPBE": "by Si vacancies", "optB86b-vdW": "by Si vacancies"}}}, "notes_on_the_results": {"doubts": ["The route by Ti vacancies has doubts, which its own record lists."]}, "run_times": ["r²SCAN relaxation of the perfect supercell, in our DFT code (120 atoms): 64 s on 16 vCPUs (AMD EPYC).", "r²SCAN single points at the full cutoff, on the fine mesh with a search for lower electronic states, and on the coarse mesh, in our DFT code, 9 runs (120 to 121 atoms): 25 to 40 s each on one H100.", "single points in PBEsol, RPBE, optB86b-vdW, in our DFT code, 4 runs (120 to 121 atoms): 10 to 29 s each on one H100.", "relaxations of a reference crystal or molecule in each functional, in our DFT code, 8 runs (1 to 8 atoms): 5 to 69 s each on 8 vCPUs (AMD EPYC, Intel Xeon).", "a search for single sites' forms with the learned potential PET-OMat-S 1.0, which only proposes structures, 2 runs (120 atoms): 89 to 117 s each on 4 vCPUs (AMD EPYC).", "r²SCAN relaxations of one site, in our DFT code, 2 runs (120 atoms): 76 to 153 s each on 8 vCPUs (AMD EPYC 9755).", "a search for forms and paths with the learned potential PET-OMat-S 1.0, which only proposes structures, 2 runs (121 atoms): 1,040 to 1,702 s each on 8 vCPUs (AMD EPYC).", "a stretch of the search for the lowest path, which is many r²SCAN relaxations and elastic bands, in our DFT code (121 atoms): 271 s on one H100."]}